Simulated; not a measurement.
{"formula": "SrMg2Ag3", "space_group": "Cmcm", "property": "Bader charges", "method": {"name": "r²SCAN, with Bader's analysis of the density", "program": "our DFT code", "known_error": "In our tests on over 100 crystals, our DFT code's and VASP's mean charges of an element differed by 0.01 e in the median, and by about 0.3 e at most, in perchlorates, where our DFT code's match a calculation with all the electrons."}, "notes": ["Sites are numbered by element in the order of the structure's list, and are given only where an element's atoms differ by 0.05 e or more.", "A Bader charge is not an oxidation state: in a salt it's usually smaller, and in an alloy it also counts how the atoms share the space.", "Our own script averages the atoms' charges, and gives any maximum of the density on a bond between two like atoms of a non-metal or metalloid to those atoms.", "Electrons between the atoms, as in an electride, count as an atom's unless the density has a maximum there."], "structure": {"cell": {"a": 10.851, "b": 9.179, "c": 5.788}, "sites": [["Sr", "4c", 0, 0.201, 0.25], ["Mg", "8e", 0.2822, 0, 0], ["Ag", "4c", 0, 0.5647, 0.25], ["Ag", "8g", 0.1904, 0.768, 0.25]], "relaxed_in": "r²SCAN", "starting_structure": "a calculated one from the Alexandria database"}, "values": {"mean_charges_e": {"Sr": 1.41, "Mg": 1.39, "Ag": -1.4}, "charges_of_unlike_sites_e": {"Ag1": -1.17, "Ag2": -1.51}, "mean_basin_volumes_Å3": {"Sr": 22.9, "Mg": 8.5, "Ag": 34.7}}, "ground_state": {"method": "r²SCAN", "program": "our DFT code", "energy_above_hull_meV_per_atom": 55, "magnetic_order": "none"}, "run_times": {"this_property": ["Our DFT code, r²SCAN single point with Bader charges (12 atoms, 336 k-points): 18 s on 16 vCPUs (Intel Xeon)."]}}